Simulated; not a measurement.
{"formula": "Ba4Ti3O10", "space_group": "Fmm2", "property": "point defect", "of": {"defect": "O vacancy", "site": ["O", "8c", 0, 0.068, 0.5158]}, "method": {"name": "DD-RSH-CAM supercell at one k-point, with the atoms held where r²SCAN left them after a search in PBEsol, and corrected for its size", "program": "VASP 6.6.1, with our DFT code for the band gap and the permittivities, and pydefect 0.10.1 for the correction", "known_error": "Seven anion vacancies' levels were 0.2 eV from measured ones on average."}, "notes": ["VASP then ran DD-RSH-CAM on four of the defect's structures and on the perfect cell, with the atoms held. Those are the states that were stable in r²SCAN or might become so, and the hybrid hasn't tested any other charge. The valence-band top is the perfect cell's highest level, moved by r²SCAN's step from its k-point to the true top, and the gap of 5.0 eV is DD-RSH-CAM's by our DFT code. DD-RSH-CAM's share of exact exchange falls from 100% at short range to 20% at long range, which is the inverse of the crystal's electronic permittivity, and is half way between at 0.3 Å. Where a band edge is made of d levels whose shell isn't full, DD-RSH-CAM's gap can be far too wide: by 1 to 3 eV in the monoxides from MnO to NiO (Liu et al., 2020, J. Phys.: Condens. Matter 32, 015502). In our tests it is 0.7 eV too wide in TiO₂, whose shell is empty, and in LiCoO₂, whose cobalt has no moment, it is 6.5 eV where HSE06 gives 4.2.", "The remaining notes are on the crystal's structure and ground state.", "The gap in r²SCAN is typically 20 to 30% too narrow, by our tests."], "caution": "Some of these results are doubtful; see the notes after them.", "values": {"stable_charges": null, "transition_levels": null}, "structure": {"cell": {"a": 5.701, "b": 29.168, "c": 5.722}, "sites": [["Ba", "8c", 0, 0.0677, 0], ["Ba", "8c", 0, 0.2016, 0.0016], ["Ti", "4a", 0, 0, 0.4855], ["Ti", "8c", 0, 0.1374, 0.4879], ["O", "8c", 0, 0.068, 0.5158], ["O", "8c", 0, 0.2036, 0.5152], ["O", "8d", 0.244, 0, 0.2691], ["O", "16e", 0.2446, 0.1369, 0.2669]], "relaxed_in": "r²SCAN", "starting_structure": "a calculated one from the Materials Project"}, "ground_state": {"method": "r²SCAN", "program": "our DFT code", "energy_above_hull_meV_per_atom": 3, "magnetic_order": "none"}, "notes_on_the_results": {"notes": ["Charges from +2 to 0 were calculated, in a supercell of 85 atoms whose images lie 9.0 Å apart. There, at one mean-value k-point, away from Γ, VASP relaxed eight defect structures with PBEsol, and then, with r²SCAN, the best at each charge that the defect held. A relaxation stops, often at its first step in the second functional, once it is predicted to gain under 4 meV more in the first or 8 meV in the second, and that gain is counted. One that runs out of steps may have up to 50 meV left. The size correction (after Kumagai and Oba) uses a static permittivity of 29 to 44 by axis. Of three sites it is on the one that is lowest at a charge of +2, by 0.06 and 0.65 eV in PBEsol. Its other charges were started only there, and on another site its levels may differ. Of the four sites that O has, only three were calculated.", "Its levels in DD-RSH-CAM aren't settled, since not every run finished soundly.", "Counting from the valence-band top, the study from r²SCAN's energies, in HSE06's gap of 3.8 eV, has (+2/+1) at 3.28 eV; (+1/0) not settled. That puts (+2/+1) 0.56 eV below HSE06's conduction-band bottom.", "These further numbers aren't settled. By DD-RSH-CAM's own states, at +2 and +1, (+2/+1) lies 0.89 eV below the conduction-band bottom."]}, "run_times": {"this_property": ["Our DFT code, r²SCAN DFPT permittivity and Born charges with their ground state (17 atoms, 60 k-points, further k-points of its own for the field's response): 18 s on 16 vCPUs (AMD EPYC).", "Our DFT code, RPA@r²SCAN dielectric matrix at one q-point with its ground state (17 atoms, 9 k-points, 992 empty bands, 150 eV screening cutoff): 58 s on 16 vCPUs (AMD EPYC).", "Our DFT code, DD-RSH-CAM single point (17 atoms, 49 k-points): 92 s on 16 vCPUs (AMD EPYC).", "Our DFT code, DD-RSH-CAM's screened stand-in single point with band energies (17 atoms, 49 k-points, bands at 4 k-points): 2.6 min on 16 vCPUs (AMD EPYC).", "Our DFT code, r²SCAN single point (17 atoms, 40 k-points): 17 s on 4 vCPUs (AMD EPYC).", "Our DFT code, HSE06 single point with band energies (17 atoms, 49 k-points, bands at 4 k-points): 2.2 min on 16 vCPUs (AMD EPYC).", "Our DFT code, r²SCAN single point with band energies (17 atoms, 81 k-points, bands at 4 k-points): 24 s on 4 vCPUs (AMD EPYC).", "Our DFT code, r²SCAN DFPT Γ-point phonons, permittivity and Born charges with their ground state (17 atoms, 60 k-points, further k-points of its own for the field's response): 45 s on 16 vCPUs (AMD EPYC).", "pydefect, finite-size charge corrections, 16 runs: 2 to 8 s each on 4 vCPUs, summing to 55 s.", "Its runs, timed or not, include those on the perfect crystal, and the semilocal search for the defect's structures."]}}